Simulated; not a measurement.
{"formula": "CsPaS3", "space_group": "Pm-3m", "property": "Bader charges", "method": {"name": "r²SCAN+rVV10, with Bader's analysis of the density", "program": "our DFT code", "known_error": "In our tests on over 100 crystals, our DFT code's and VASP's mean charges of an element differed by 0.01 e in the median, and by about 0.3 e at most, in perchlorates, where our DFT code's match a calculation with all the electrons."}, "notes": ["A Bader charge is not an oxidation state: in a salt it's usually smaller, and in an alloy it also counts how the atoms share the space.", "Our own script averages the atoms' charges, and gives any maximum of the density on a bond between two like atoms of a non-metal or metalloid to those atoms.", "The values leave out spin–orbit coupling.", "The remaining notes are on the crystal's structure and ground state.", "Few compounds of Pa have been made, so a missing competing phase is likelier than usual.", "The gap in r²SCAN+rVV10 is typically 20 to 30% too narrow, by our tests.", "With spin–orbit coupling a gap in r²SCAN+rVV10 is usually too narrow, so it needn't be nearer the real one than the gap without."], "values": {"mean_charges_e": {"Cs": 0.82, "Pa": 2.35, "S": -1.06}, "mean_basin_volumes_Å3": {"Cs": 35.1, "Pa": 18.7, "S": 30.8}}, "structure": {"cell": {"a": 5.267}, "sites": [["Cs", "1a", 0, 0, 0], ["Pa", "1b", 0.5, 0.5, 0.5], ["S", "3c", 0, 0.5, 0.5]], "relaxed_in": "r²SCAN+rVV10", "starting_structure": "a calculated one from the Alexandria database"}, "ground_state": {"method": "r²SCAN+rVV10", "program": "our DFT code", "energy_above_hull_meV_per_atom": 0, "magnetic_order": "none"}, "run_times": {"this_property": ["Our DFT code, r²SCAN+rVV10 single point with Bader charges (5 atoms, 256 k-points): 7 s on 4 vCPUs (AMD EPYC)."]}}